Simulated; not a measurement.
{"property": "how strain changes a hop's barrier", "host": "SiGe ordered as zinc blende", "formula": "SiGe", "defect": "an interstitial Sn", "symbol": "Sn_i", "method": "Plane-wave PAW DFT, in a supercell of 256 sites with one k-point away from Γ, Gaussian smearing of 0.01 eV and no symmetry, at 0 K and without vibrations, dispersion or spin–orbit coupling. The starts are the lowest form and the highest saddle of the lowest path for long-range travel that a search with elastic bands had found in r²SCAN, without strain and with an older build. r²SCAN relaxed the atoms to 0.005 eV/Å without strain, and to 0.01 at each strain of the series. The saddle, to twice those forces, came from a minimum-mode search that tested its curvature and order once but not its ends, and was mostly followed by relaxations across that mode and our own Newton steps along it. HSE06 and PBEsol each moved the atoms again, without strain. Each method has its own lattice and elastic constants, and its cutoff's middle is 450 eV in r²SCAN, 390 eV in HSE06 and 390 eV in PBEsol. Each relaxed cell was searched for lower electronic states. A strained one starts from the unstrained structure and magnetic order, so another form may come lower under strain. Dipoles come from the stress less the perfect supercell's, averaged over the defect's own symmetry.", "known_error": "This kind missed its check against measurements. The main methods missed five measured migration volumes, all small, by 93% of their mean size on average. Only one was in a host with a gap, germanium, where r²SCAN has the right sign but over twice the size. No saddle's anisotropy was checked. A migration volume can depend on the supercell's size, mostly in oxides and Ge. In r²SCAN a larger supercell changed 13 of 77 migration volumes by over 10% and 0.5 Å³, with a median of 19% among those. Ten of them were among the 32 in oxides, and two among the five in Ge.", "definitions": "Strain and stress are positive in tension. The conventional cell's a lies along x and its b in the plane of x and y, and tensors are listed as xx, yy, zz, yz, xz and xy. The elastic dipole is minus the formation energy's slope in the strain, with the atoms' chemical potentials fixed. The relaxation volume is that energy's slope in the pressure, where 1 Å³ is 6.24 meV/GPa. It's the crystal's change of volume at a fixed number of sites. An atom's listed neighbours are only its nearest, and may leave out bonds that are over about a tenth longer. The barrier is the saddle's energy over the lowest form's, which needn't lie beside it, and leaves out the defect's formation. The migration dipole is the saddle's less the mean over the lowest form's orientations, and a positive migration volume means that pressure raises the barrier. Under biaxial strain the crystal is a film on the named plane with a free face, and under uniaxial stress a bar along the named direction with free sides, both by linear elasticity. Slopes are for the printed orientation under each equivalent plane or direction. The series takes at each sign the one that lowers the energy most, as if the defect could turn, and does so for the form and the saddle separately, so it gives the easiest copy of this hop, which needn't be enough for long-range travel. The barrier's slopes hold only while a strain splits the lowest form's orientations by less than kT.", "notes": ["In its lowest form the added Sn has taken a site of Si, and the lattice nearby has made room for the Si that it ousted.", "Another saddle on the path lay within 0.15 eV of this one, and could become the highest under strain.", "Another form lay within 0.15 eV of the lowest, and could fall below it under strain.", "Another path's top lay within 0.15 eV of this saddle, and could come lower under strain.", "This charge needn't be the stable one at a given Fermi level."], "host_crystal": {"space_group": "F-43m", "a_b_c_Å": {"r²SCAN": [5.547, 5.547, 5.547], "HSE06": [5.551, 5.551, 5.551], "PBEsol": [5.54, 5.54, 5.54]}, "volume_per_atom_Å3": {"r²SCAN": 21.33, "HSE06": 21.38, "PBEsol": 21.25}, "bulk_modulus_GPa": {"r²SCAN": 84, "HSE06": 85, "PBEsol": 81}, "elastic_constants_in_r²SCAN_GPa": {"C11": 149, "C12": 52, "C44": 77}, "band_gap_eV": {"r²SCAN": 0.77, "HSE06": 1.1, "PBEsol": 0.46}, "gap_under_pressure_meV_per_GPa": {"r²SCAN": -17.5, "HSE06": -17.6, "PBEsol": -19.4}}, "lowest_form": {"charge": 0, "net_spin_μB": 0, "structure_in_r²SCAN": {"point_group_within_0.04_Å": "1", "in_words": "One Sn has 3 Ge at 2.59 to 2.60 Å, 1 Si at 2.60 Å and 1 Ge at 2.94 Å, and lies on a site of Si, which in the perfect crystal has 4 neighbours at a mean 2.40 Å. One Si has 3 Si at 2.33 to 2.43 Å, 1 Ge at 2.60 Å and 1 Sn at 2.60 Å, and lies 0.21 Å from a site of Ge, which in the perfect crystal has 4 neighbours at a mean 2.40 Å. One Si lies between the sites, with 3 Ge at 2.36 to 2.55 Å and 1 Si at 2.43 Å. A site of Si, which in the perfect crystal has 4 neighbours at a mean 2.40 Å, is empty, with 1 Si at 2.49 Å and 3 Ge at 2.57 to 2.63 Å from its middle. In all, the count of empty sites is 1, and that of guests and atoms off their own sites 4.", "nearest_atoms_Å": ["Sn -1.99 0.32 1.66", "Si -0.49 -1.29 0.26", "Si 1.71 -0.53 -0.42", "Ge -0.06 1.20 -0.38", "Si 0.87 -2.53 1.67", "Si -1.92 -2.49 -1.16", "Ge 2.31 -1.17 -2.61", "Ge -0.69 1.81 -2.64", "Ge 2.39 1.80 0.38", "Ge -3.45 -1.22 3.16", "Ge -0.46 1.78 3.16", "Ge -3.46 1.83 0.14"]}, "Bader_charges_and_volumes_in_r²SCAN": "Sn +0.37 e and 24.8 Å³; Si -0.20 e and 20.7 Å³; Si +0.03 e and 18.8 Å³; the perfect host's Ge -0.35 e and 23.4 Å³; the perfect host's Si +0.35 e and 19.2 Å³", "elastic_dipole_eV": {"r²SCAN": [15.7, 15.7, 13.7, -1.6, 1.1, -5.1], "HSE06": [15.6, 15.4, 13.5, -1.5, 1.1, -4.7], "PBEsol": [13.9, 13.7, 11.8, -1.4, 0.6, -3.7]}, "relaxation_volume_Å3": {"r²SCAN": 28.5, "HSE06": 27.9, "PBEsol": 26.0}}, "saddle": {"charge": 0, "net_spin_μB": 0, "structure_in_r²SCAN": {"point_group_within_0.04_Å": "1", "in_words": "One Sn lies between the sites, with 1 Si at 2.43 Å, 1 Si at 2.59 Å and 1 Ge at 2.62 Å. One Ge lies between the sites, with 3 Si at 2.36 to 2.57 Å and 1 Sn at 2.62 Å. A site of Ge, which in the perfect crystal has 4 neighbours at a mean 2.40 Å, is empty, with 3 Si at 2.46 to 2.67 Å and 1 Si at 3.12 Å from its middle. The host's other largest moves are Si by 0.73 Å and Si by 0.31 Å.", "nearest_atoms_Å": ["Ge 1.01 0.75 0.46", "Sn -1.12 -0.63 -0.18", "Si 1.62 1.36 -1.74", "Si -1.56 -1.98 -2.15", "Si 1.54 -1.50 1.17", "Si -1.31 1.47 1.33"]}, "Bader_charges_and_volumes_in_r²SCAN": "Sn +0.18 e and 25.2 Å³; Ge -0.34 e and 20.8 Å³", "elastic_dipole_eV": {"r²SCAN": [12.4, 15.6, 16.7, 8.7, 0.4, 6.8], "HSE06": [11.9, 15.6, 16.1, 8.8, 0.4, 6.6], "PBEsol": [9.1, 14.3, 14.6, 8.1, 0.2, 5.4]}, "relaxation_volume_Å3": {"r²SCAN": 28.3, "HSE06": 27.3, "PBEsol": 25.1}}, "hop": {"largest_moves_between_its_ends": "Sn by (1.1, -0.5, 1.1) Å, Si by (0.6, 0.7, 0.7) Å and Ge by (0.7, 0.7, 0.6) Å", "barrier_eV": {"r²SCAN": 1.18, "HSE06": 1.18, "PBEsol": 1.04}, "migration_dipole_eV": {"r²SCAN": [-2.6, 0.6, 1.7, 8.7, 0.4, 6.8], "HSE06": [-3.0, 0.8, 1.3, 8.8, 0.4, 6.6], "PBEsol": [-4.0, 1.2, 1.5, 8.1, 0.2, 5.4]}, "migration_volume_Å3": {"r²SCAN": -0.1, "HSE06": -0.6, "PBEsol": -0.9}, "slopes_of_the_barrier": {"meV_per_%_of_biaxial_strain": {"(0 0 1)": {"r²SCAN": 32, "HSE06": 31, "PBEsol": 40}, "(0 1 0)": {"r²SCAN": 13, "HSE06": 22, "PBEsol": 34}, "(1 0 0)": {"r²SCAN": -42, "HSE06": -42, "PBEsol": -57}}, "meV_per_%_of_strain_under_uniaxial_stress": {"[1 1 0]": {"r²SCAN": -55, "HSE06": -54, "PBEsol": -37}, "[1 -1 0]": {"r²SCAN": 85, "HSE06": 84, "PBEsol": 75}, "[1 0 -1]": {"r²SCAN": 11, "HSE06": 15, "PBEsol": 19}, "[0 1 1]": {"r²SCAN": -110, "HSE06": -112, "PBEsol": -112}, "[0 1 -1]": {"r²SCAN": 70, "HSE06": 72, "PBEsol": 57}, "[1 0 1]": {"r²SCAN": 2, "HSE06": 6, "PBEsol": 14}}}, "classical_rates_with_an_assumed_prefactor_of_1e13_per_s": {"at_400_°C": {"log10_of_hops_per_s": {"r²SCAN": 4.2, "HSE06": 4.2, "PBEsol": 5.2}, "factor_at_1_GPa_of_pressure": {"r²SCAN": 1.0, "HSE06": 1.1, "PBEsol": 1.1}, "range_of_the_methods_in_decades": 1.0}, "at_1000_°C": {"log10_of_hops_per_s": {"r²SCAN": 8.3, "HSE06": 8.3, "PBEsol": 8.9}, "factor_at_1_GPa_of_pressure": {"r²SCAN": 1.0, "HSE06": 1.0, "PBEsol": 1.1}, "range_of_the_methods_in_decades": 0.5}}}, "agreement_of_the_methods": "Each of the defect's volumes and slopes has 3 methods. Of the 12 that aren't close to zero, they agree on every sign, and their range is a median 24% of the largest size.", "series_in_r²SCAN": {"hydrostatic_pressure": {"volume_change_%": [-1.5, 0.0, 1.5], "pressure_GPa": [1.31, 0.0, -1.22], "lowest_form": {"change_in_formation_energy_meV": [228, 0, -222], "mean_distance_from_Sn_to_its_3_nearest_Ge_Å": [2.583, 2.595, 2.606]}, "saddle": {"change_in_formation_energy_meV": [226, 0, -222], "mean_distance_from_Sn_to_its_2_nearest_Si_Å": [2.505, 2.511, 2.518]}, "barrier_eV": [1.173, 1.175, 1.176]}, "biaxial_strain_on_(0 0 1)_unless_another_is_named": {"strain_%": [-2.0, -1.0, 0.0, 1.0, 2.0], "stress_GPa": [-3.53, -1.7, 0.0, 1.59, 3.07], "volume_change_per_unit_strain": 1.3, "lowest_form": {"plane": ["(0 1 0)", "(0 1 0)", null, "(0 0 1)", "(0 0 1)"], "change_in_formation_energy_meV": [357, 181, 0, -220, -443], "mean_distance_from_Sn_to_its_3_nearest_Ge_Å": [2.575, 2.585, 2.595, 2.605, 2.615]}, "saddle": {"plane": ["(0 0 1)", "(0 0 1)", null, "(1 0 0)", "(1 0 0)"], "change_in_formation_energy_meV": [298, 156, 0, -246, -509], "mean_distance_from_Sn_to_its_2_nearest_Si_Å": [2.497, 2.504, 2.511, 2.529, 2.542]}, "barrier_eV": [1.116, 1.15, 1.175, 1.149, 1.109]}, "uniaxial_stress_along_[1 1 0]_unless_another_is_named": {"strain_%": [-1.0, 0.0, 1.0], "stress_GPa": [-1.63, 0.0, 1.55], "volume_change_per_unit_strain": 0.63, "lowest_form": {"direction": ["[1 1 0]", null, "[1 -1 0]"], "change_in_formation_energy_meV": [48, 0, -160], "mean_distance_from_Sn_to_its_3_nearest_Ge_Å": [2.589, 2.595, 2.598]}, "saddle": {"direction": ["[1 -1 0]", null, "[0 1 1]"], "change_in_formation_energy_meV": [5, 0, -210], "mean_distance_from_Sn_to_its_2_nearest_Si_Å": [2.514, 2.511, 2.532]}, "barrier_eV": [1.132, 1.175, 1.126]}}, "run_times": ["r²SCAN relaxation and search for lower states of the perfect supercell, in the DFT code (256 atoms): 131 s on 32 vCPUs (AMD EPYC).", "r²SCAN relaxation and search for lower states, in the DFT code (257 atoms): 262 s on 32 vCPUs (AMD EPYC).", "r²SCAN relaxations and searches for lower states under strain of the perfect supercell, in the DFT code, 7 runs (256 atoms): 213 to 484 s each on 32 vCPUs (AMD EPYC).", "r²SCAN relaxations and searches for lower states under strain, in the DFT code (257 atoms): 2,145 s on 32 vCPUs (AMD EPYC).", "r²SCAN saddle search and search for lower states, in the DFT code (257 atoms): 1,937 s on 32 vCPUs (AMD EPYC).", "r²SCAN saddle searches and searches for lower states under strain, in the DFT code (257 atoms): 4,047 s on 32 vCPUs (AMD EPYC).", "HSE06 relaxation and search for lower states of the perfect supercell, in the DFT code (256 atoms): 55 s on one H200.", "HSE06 relaxation and search for lower states, in the DFT code (257 atoms): 63 s on one H200.", "HSE06 saddle search and search for lower states, in the DFT code (257 atoms): 84 s on one H200.", "PBEsol relaxation and search for lower states of the perfect supercell, in the DFT code (256 atoms): 169 s on 16 vCPUs (AMD EPYC).", "PBEsol relaxation and search for lower states, in the DFT code (257 atoms): 341 s on 16 vCPUs (AMD EPYC).", "PBEsol saddle search and search for lower states, in the DFT code (257 atoms): 426 s on 16 vCPUs (AMD EPYC)."]}